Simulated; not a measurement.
{"formula": "RhPd3Pt4", "space_group": "Immm", "property": "optical response and colour of a metal", "method": {"name": "r²SCAN", "program": "dft", "known_error": "In our tests on 21 metals, its reflectance near 633 nm missed the measured one by 4 percentage points in the median, but by 19 to 28 in copper, TiN and AuAl₂, and in an earlier test by 38 in VN."}, "notes": ["The spectrum is that of independent particles, without local fields or spin–orbit coupling. The free electrons' damping isn't calculated, but taken as 0.1 eV. The transitions between bands are smeared by 0.1 eV, and their lifetimes, which would smooth peaks and dips, are left out.", "A reflectance is a flat surface's at normal incidence, and the colour is that of its mirror reflection in daylight. They and ε are means over polarisations. The film is free-standing and has that mean ε, and the sunlight is AM1.5G. The sphere is far smaller than the wavelength, and a value for a range is a mean over photon energy.", "The lowest plasmon is taken as the first energy at which ε₁ rises through zero with an ε₂ under 2, or under 5 if that zero is sharp. The strongest peak of energy loss can lie far higher. Over 8 eV ε₁ often grazes zero, so the plasmon can be many eV wide, and another zero could have counted. Its energy hasn't been tested against measurement."], "values": {"unscreened_plasma_energy_of_free_electrons_eV": 7.34, "least_unscreened_plasma_energy_over_polarisations_eV": 5.99, "polarisation_of_plasmon_and_onset": "along a", "lowest_plasmon_eV": 23.12, "interband_onset_eV": null, "reflectance_percent": {"450 nm": 73, "550 nm": 78, "633 nm": 81, "650 nm": 82}, "permittivity_at_633_nm": {"ε1": -25, "ε2": 17}, "interband_ε2": {"0.5 eV": 159, "0.75 eV": 66, "1 eV": 40, "1.25 eV": 30, "1.5 eV": 24, "2 eV": 16, "3 eV": 9.4, "5 eV": 4.6}, "plasmonic_quality_−ε1/ε2_at_633_nm": 1.5, "colour_CIELAB": {"L*": 91, "a*": 0, "b*": 4, "C*": 4}, "sunlight_absorbed_by_an_opaque_piece_percent": 17, "daylight_through_a_10_nm_film_percent": 20, "width_of_hyperbolic_range_eV": 0.0, "absorption_of_a_small_sphere_in_water_um2_per_um3": {"400 to 700 nm": 11, "700 to 1350 nm": 1.5}, "mean_interband_ε2_from_800_to_2500_nm": 52}, "structure": {"cell": {"a": 2.727, "b": 4.7, "c": 18.889}, "sites": [["Rh", "2a", 0, 0, 0], ["Pd", "2c", 0.5, 0.5, 0], ["Pd", "4i", 0, 0, 0.2481], ["Pt", "4j", 0.5, 0, 0.1222], ["Pt", "4j", 0.5, 0, 0.374]], "relaxed_in": "r²SCAN", "starting_structure": "a calculated one from the Alexandria database"}, "ground_state": {"method": "r²SCAN", "program": "dft", "energy_above_hull_meV_per_atom": 64, "magnetic_order": "none"}, "notes_on_the_results": {"notes": ["The free electrons' plasma energy is 7.34 eV (8.1 along a, 7.7 along b and 6.0 along c). The plasmon is given for light polarised along a, where the crystal conducts best. That polarisation's ε₁ first rises through zero at 8.08 eV, but with an ε₂ of 2.9 that is too damped to count as a plasmon. With such a loss a zero counts only if its width is under a fifth of its energy, and this one's width is 5.79 eV. The lowest zero that is sharp, or has little loss, is the plasmon at 23.12 eV.", "For light polarised along a, the ε₂ of the transitions between bands is already over 1 at 0.3 eV, the lowest energy that is looked at, so no onset is given. A clear window, in which it stays under 1 just above the plasmon, is looked for only where the plasmon lies under 5 eV.", "At 633 nm, depending on the polarisation, it reflects 84% along a, 80% along b and 80% along c, a contrast of 4 points.", "The absorption of a small sphere of it in water has no strong, clear peak between 0.5 and 5 eV, but rises to 111 μm² per μm³ by 5 eV. The sphere's plasmon needs ε₁ near −3.5 and a small ε₂.", "From 7.60 eV to 8 eV, the highest that is looked at, ε₁ is negative for one polarisation and positive for another. But to count as hyperbolic it has to be larger in size than ε₂ in both, and no such range is 0.05 eV wide. Within that stretch it comes nearest at 7.88 eV, where ε is −0.19 + 2.9i along a, 0.14 + 2.7i along b and 0.19 + 2.9i along c."]}, "run_times": {"this_property": ["r²SCAN single point with independent-particle optics (8 atoms, 512 k-points, 154 bands, k·p interpolation between the k-points): 9.7 min on 4 vCPUs (Intel Xeon)."]}}